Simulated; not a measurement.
{"property": "formation energy and charge levels of a defect in a 2D semiconductor or insulator", "host": "monolayer MoS₂ (2H) under 2% biaxial tension", "formula": "MoS2", "defect": "B on a site of S", "symbol": "B_S", "series": ["Atoms on a site of S, in monolayer MoS₂ under 2% biaxial tension, with what is put in changing", "B_S in monolayer MoS₂, with the biaxial strain changing"], "method": "Plane-wave PAW DFT in our DFT code, on a free-standing monolayer that repeats only in its plane, with no symmetry and no vibrations. r²SCAN+rVV10 made 68 rough relaxations in a cell of 48 sites at one k-point, from different sites, remade bonds, random moves and net spins, and from the lowest neutral shapes among 120 relaxations in a learned potential. The search had no starts from the learned potential PET-MAD. In 3,051 other cases its starts gave a neutral form over 0.1 eV (4% of a typical gap) below the other first starts' in 1.0%, and such a form of another defect in 2.4%. That test covered only neutral states. r²SCAN+rVV10 relaxed the lowest few at each charge in the main cell of 108 sites at Γ, and HSE06, which has no dispersion here, relaxed the lowest few of those, and each charge's shape at the next. r²SCAN+rVV10 also tried HSE06's lowest. rev-vdW-DF2 relaxed only r²SCAN+rVV10's lowest, or failing that HSE06's. Each of these three functionals has its own lattice, which is strained and held. Forces were brought under 0.025 eV/Å. The charges from −2 to +2 were tried. The screened hybrid is a single point on HSE06's structure. It is r²SCAN with a share of exact exchange that follows the sheet's calculated screening, from 6% at short range to 100% at long range. Spin–orbit coupling is only in the values that name it, which are single points with any moment along the normal. Each listed charge's lowest state in the main cell was tested by our DFT code's search for lower electronic states. A charged cell is corrected to a lone defect by our own form of the dielectric-slab correction (after Komsa and others, Phys. Rev. X 4, 031044), with r²SCAN+rVV10's static polarisabilities and the far atoms' potentials.", "lab_check_and_known_error": "This kind missed its lab check for levels, sites and ionisation energies, and passed it for the type of doping. The levels were measured by tunnelling in Mo and W dichalcogenides on substrates, while these sheets are free, and are themselves uncertain by 0.1 to 0.35 eV. With spin–orbit shifts added, HSE06's one-electron levels missed 21 measured depths by 0.30 eV on average (14% of the gap, against a mark of 10%), mostly by being shallower, and ordered 87% of clearly different pairs rightly. Its charge transition levels missed 12 by 0.29 eV (15%), the screened hybrid's by 0.27 (14%), and both ordered only 55% rightly. HSE06 had the measured type of doping in 24 of 26 cases, and the site, shape or spin in 10 of 14, some of them measured on thicker crystals, and two hosts' ionisation energies missed by 3% on average. Before doubtful measurements were set aside those were 25 of 29, 10 of 15 and, for three hosts, 6%. No formation energy was checked against a measurement. In r²SCAN+rVV10, and mostly in Mo and W dichalcogenides, a cell about twice as large moved formation energies and levels by 0.02 eV on average (under 1% of the mean energy or gap), though a shallow carrier's can move by 0.2. In that functional VASP repeated 49 formation energies to 0.02 eV on average (0.7% of their mean size), and 99 levels to under 0.01 eV (0.3% of the gap). In 59 cases from across this kind, a search with three times the starts found an HSE06 state that was over 0.1 eV lower (4% of a typical gap) at 10 of 195 charges, by up to 0.85 eV, though at none in a Mo or W dichalcogenide.", "definitions": "A defect counts as named while its guests stay near their sites and no other atom leaves its own by most of a bond. Other defects of the same atoms, such as swaps, weren't searched in full. Charge transition levels are thermodynamic, between the lowest shapes and spins found at each charge, and include the weakly screened energy of charging a sheet in vacuum. Of the band gaps, only the screened hybrid's and G₀W₀'s have that energy too, so a level just beyond another method's edge (a negative depth) can be inside a free sheet's gap. The screened hybrid's depths can be a few tenths of an eV too large, as its gap is mostly wider than G₀W₀'s and lacks spin–orbit coupling. A substrate or a dielectric would narrow the gap, and make donors and acceptors shallower. A carrier spreads over the cell if its mean weight on the outer half of the atoms is over 60% of that on all. A charge that is only such a carrier isn't counted, and a method that doesn't hold a charge has no value for its levels. A defect that is positive at mid-gap acts as a donor, and one that is negative as an acceptor, while a neutral one may still be a deep trap. There two charges are given where a level lies within 0.1 eV, and a neutral defect's spread carrier counts as given up. The screening length is 2π times the in-plane polarisability. One-electron levels are Kohn–Sham eigenvalues above that method's valence band, aligned by the far atoms with no charge correction. They're among the ten bands on either side of the last filled one, less those that spread over the cell. Without spin or spin–orbit coupling each holds two electrons. HSE06's solid reservoirs have r²SCAN+rVV10's cells, which are scaled to its own minimum unless they hold layers, chains or molecules. In a limit that is rich in one of the host's elements, the monolayer sets the other's, and no further compound is considered. A method in which the monolayer is unstable against its elements has no such limits. Heights count from the bent sheet, and nearest atoms are in Å from the defect's middle, with z along the normal. Moments are Hirshfeld's. A small v is a vacancy.", "notes": ["B_S(+1) has another spin within 0.05 eV in HSE06, so its spin is undecided.", "At the charge +2, r²SCAN+rVV10 didn't hold a further hole at the defect.", "At the charge -2, r²SCAN+rVV10 didn't hold a further electron at the defect.", "In the screened hybrid the charge +1 is stable over less than 0.15 eV, which is within the method's error."], "host_values": {"lattice_constants_Å": {"HSE06": [3.213], "r²SCAN+rVV10": [3.236], "rev-vdW-DF2": [3.233]}, "bonds_in_HSE06_Å": {"Mo–S": [2.4]}, "band_gap_eV": {"HSE06": 1.75, "screened hybrid": 2.24, "r²SCAN+rVV10": 1.29, "rev-vdW-DF2": 1.31, "r²SCAN+rVV10 with spin–orbit coupling": 1.29}, "valence_band_from_the_vacuum_eV": {"HSE06": -6.28, "screened hybrid": -6.51, "r²SCAN+rVV10": -6.02, "rev-vdW-DF2": -6.06, "r²SCAN+rVV10 with spin–orbit coupling": -6.01}, "static_screening_length_in_r²SCAN+rVV10_Å": 43.9, "formation_energy_eV_per_formula_unit": {"HSE06": -2.88, "r²SCAN+rVV10": -2.74, "rev-vdW-DF2": -2.64}}, "formation_energy_when_neutral_eV": {"from α-B and α-S": {"HSE06": 3.96, "r²SCAN+rVV10": 3.95, "rev-vdW-DF2": 3.9}, "on the two limits": "They are lower bounds, since a guest's own compounds with the host's elements may form first, which can raise them by several eV.", "Mo-rich, with B from α-B": {"HSE06": 2.52, "r²SCAN+rVV10": 2.58, "rev-vdW-DF2": 2.58}, "S-rich, with B from α-B": {"HSE06": 3.96, "r²SCAN+rVV10": 3.95, "rev-vdW-DF2": 3.9}}, "charge_with_the_Fermi_level_at_mid_gap": {"HSE06": "-1", "screened hybrid": "-1", "r²SCAN+rVV10": "-1", "rev-vdW-DF2": "-1"}, "charges_stable_within_the_gap": {"HSE06": [0, -1], "screened hybrid": [1, 0, -1]}, "charge_transition_levels": [{"transition": "(+1/0)", "caution": "Some of these results are doubtful; see the notes after them.", "from_the_vacuum_eV": {"HSE06": -6.5, "screened hybrid": -6.47, "r²SCAN+rVV10": -6.4, "rev-vdW-DF2": -6.37, "r²SCAN+rVV10 with spin–orbit coupling": -6.39}, "above_the_valence_band_eV": {"HSE06": -0.22, "screened hybrid": 0.04, "r²SCAN+rVV10": -0.38, "rev-vdW-DF2": -0.31, "r²SCAN+rVV10 with spin–orbit coupling": -0.38}, "below_the_conduction_band_eV": {"HSE06": 1.97, "screened hybrid": 2.2, "r²SCAN+rVV10": 1.67, "rev-vdW-DF2": 1.62, "r²SCAN+rVV10 with spin–orbit coupling": 1.67}, "notes_on_the_results": {"caution": ["At the charge +1 the carrier is lower when spread over the cell in r²SCAN+rVV10, where a higher state that holds it is counted."]}}, {"transition": "(0/-1)", "from_the_vacuum_eV": {"HSE06": -5.55, "screened hybrid": -5.51, "r²SCAN+rVV10": -5.48, "rev-vdW-DF2": -5.53, "r²SCAN+rVV10 with spin–orbit coupling": -5.48}, "above_the_valence_band_eV": {"HSE06": 0.73, "screened hybrid": 0.99, "r²SCAN+rVV10": 0.54, "rev-vdW-DF2": 0.53, "r²SCAN+rVV10 with spin–orbit coupling": 0.53}, "below_the_conduction_band_eV": {"HSE06": 1.02, "screened hybrid": 1.25, "r²SCAN+rVV10": 0.76, "rev-vdW-DF2": 0.78, "r²SCAN+rVV10 with spin–orbit coupling": 0.75}}], "agreement_of_the_methods": "HSE06, r²SCAN+rVV10 and rev-vdW-DF2 agree on the sign of the formation energy from the elements, and span 0.06 eV, or 2% of the largest. HSE06, screened hybrid, r²SCAN+rVV10 and rev-vdW-DF2 agree on its charge at mid-gap. From the vacuum, the 4 functionals' (+1/0) levels span 0.13 eV, or 7% of HSE06's gap. From the vacuum, the 4 functionals' (0/-1) levels span 0.07 eV, or 4% of HSE06's gap.", "states": [{"charge": 1, "method": "HSE06", "net_spin_μB": 0, "structure": "One B lies 0.87 Å inwards and 0.25 Å sideways from a site of S, with 3 Mo at 2.05 (×2) and 2.26 Å and 1 S at 2.11 Å.", "Bader_charges_e": ["B -0.24"], "one_electron_levels_in_the_gap_eV": {"HSE06": ["0.47: empty, 63% on Mo, 28% on S, 9% on B", "1.58: empty, 78% on Mo, 21% on S"], "r²SCAN+rVV10 with spin–orbit coupling": ["0.07 (×2): empty", "1.13 (×2): empty"]}, "charge_correction_eV": 0.74, "nearest_atoms": ["B 0.00 0.00 0.64", "Mo 0.29 -1.89 -0.09", "Mo -1.50 1.21 -0.08", "S 0.22 0.13 -1.46", "Mo 1.88 1.09 -0.01", "S -1.35 -2.67 1.50", "S -2.99 0.17 1.50", "S 3.40 0.10 1.51", "S 1.78 2.90 1.51", "S 1.84 -2.70 1.51", "S -1.42 2.95 1.51", "Mo -2.98 -1.72 -0.01"], "next_states_found": [{"higher_by_eV": {"HSE06": 0.0}, "net_spin_μB": 2, "structure": "One B lies 0.81 Å inwards and 0.12 Å sideways from a site of S, with 3 Mo at 2.08 (×2) and 2.19 Å and 1 S at 2.17 Å."}]}, {"charge": 0, "method": "HSE06", "net_spin_μB": 1, "structure": "One B lies 0.79 Å inwards and 0.12 Å sideways from a site of S, with 3 Mo at 2.08 (×2) and 2.19 Å and 1 S at 2.22 Å.", "largest_moments_μB": ["Mo 0.49", "Mo 0.13", "Mo 0.07", "B 0.07"], "Bader_charges_e": ["B -0.26"], "one_electron_levels_in_the_gap_eV": {"HSE06": ["0.72: down, empty, 63% on Mo, 26% on S, 12% on B"], "r²SCAN+rVV10 with spin–orbit coupling": ["0.29: empty"]}, "nearest_atoms": ["B 0.00 0.00 0.70", "Mo 0.13 -1.91 -0.10", "Mo -1.59 1.09 -0.10", "Mo 1.77 1.04 -0.07", "S 0.10 0.07 -1.51", "S -1.47 -2.71 1.49", "S -3.09 0.09 1.49", "S 3.29 0.05 1.49", "S 1.68 2.84 1.49", "S 1.70 -2.73 1.50", "S -1.52 2.86 1.50", "Mo -3.10 -1.78 -0.03"]}, {"charge": -1, "method": "HSE06", "net_spin_μB": 0, "structure": "One B lies 0.72 Å inwards from a site of S, with 3 Mo at 2.12 Å.", "Bader_charges_e": ["B -0.26"], "one_electron_levels_in_the_gap_eV": {"HSE06": ["0.09 (×2): filled, 65% on Mo, 27% on S, 8% on B"], "r²SCAN+rVV10 with spin–orbit coupling": ["0.08 (×2): filled", "0.13 (×2): filled"]}, "charge_correction_eV": 0.72, "nearest_atoms": ["B 0.00 0.00 0.75", "Mo 1.67 0.97 -0.11", "Mo 0.00 -1.93 -0.11", "Mo -1.68 0.97 -0.11", "S 0.00 0.00 -1.56", "S -3.18 0.01 1.48", "S -1.60 2.75 1.48", "S 1.58 -2.75 1.48", "S 3.18 0.01 1.48", "S 1.59 2.75 1.48", "S -1.59 -2.76 1.48"]}], "run_times": ["r²SCAN+rVV10 single point in our DFT code (48 atoms): 21 s on 4 vCPUs (Intel Xeon).", "r²SCAN+rVV10 rough relaxations of the search, up to eight in turn, in our DFT code, 15 runs (48 atoms): 49 to 1,216 s each on 4 vCPUs (AMD EPYC 9755).", "relaxations with a learned potential, and not DFT (48 atoms): 5 s on one shared H100.", "r²SCAN+rVV10 single point in our DFT code, 5 runs (108 atoms): 36 to 196 s each on 16 vCPUs (AMD EPYC 9755, Intel Xeon, Intel Xeon 6975P-C).", "r²SCAN+rVV10 relaxation in our DFT code, 8 runs (108 atoms): 76 to 558 s each on 16 vCPUs (AMD EPYC 9755, Intel Xeon 6975P-C, Intel Xeon Platinum 8488C).", "HSE06 single point in our DFT code (108 atoms): 9 s on one H200.", "HSE06 relaxation in our DFT code, 5 runs (108 atoms): 12 to 24 s each on one H100.", "HSE06 search for a lower electronic state in our DFT code, 3 runs (108 atoms): 31 to 114 s each on one H100.", "r²SCAN+rVV10 search for a lower electronic state in our DFT code, 3 runs (108 atoms): 289 to 831 s each on 16 vCPUs (AMD EPYC 9755, Intel Xeon 6975P-C).", "screened hybrid single point in our DFT code (108 atoms): 485 s on 16 vCPUs (AMD EPYC).", "screened hybrid single point with a search for a lower electronic state in our DFT code, 3 runs (108 atoms): 35 to 72 s each on one H100.", "rev-vdW-DF2 single point in our DFT code (108 atoms): 69 s on 16 vCPUs (Intel Xeon).", "rev-vdW-DF2 relaxation with a search for a lower electronic state in our DFT code, 3 runs (108 atoms): 86 to 301 s each on 16 vCPUs (AMD EPYC 9755).", "r²SCAN+rVV10 spin–orbit single point in our DFT code (108 atoms): 188 s on 32 vCPUs (Intel Xeon).", "r²SCAN+rVV10 spin–orbit single point with a search for a lower electronic state in our DFT code, 3 runs (108 atoms): 16 to 30 s each on one H100."]}